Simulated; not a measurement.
{"formula": "LuZrSb", "space_group": "I4/mmm", "property": "magnetic ground state among collinear orders", "method": {"name": "r²SCAN", "program": "dft", "known_error": "On metals with no moment on V to Ni or in an f shell in our tests, it told rightly whether a magnet has a net moment or is an antiferromagnet in 4 of 7, gave moments to 7 of 18 that have no magnetic order, and made weak magnets' moments several times too large. Its competing phases and elements may have used one too. Put on one zero, their energies agreed within 0.13 meV per atom in nine of ten, but about one magnetic run in fifty ended in another state."}, "notes": ["The values leave out spin–orbit coupling.", "A real form can lie above another if it is made at high pressure or temperature. DFT can also misrank two forms, as r²SCAN puts rutile above anatase, and hcp Co above bcc.", "This is the lowest state found from seven collinear starts."], "caution": "Some of these results are doubtful; see the notes after them.", "structure": {"cell": {"a": 4.239, "c": 16.272}, "sites": [["Lu", "4e", 0, 0, 0.1751], ["Zr", "4c", 0, 0.5, 0], ["Sb", "4e", 0, 0, 0.3636]], "relaxed_in": "r²SCAN", "starting_structure": "a calculated one from the Materials Project"}, "values": {"magnetic_order": "ferromagnetic", "kind_of_order_is_decided_in_this_method": false, "net_moment_μB_per_formula_unit": 0.12, "magnetisation_T": 0.019, "spin_polarisation_at_fermi_level_percent": -11}, "ground_state": {"method": "r²SCAN", "program": "dft", "energy_above_hull_meV_per_atom": 12}, "notes_on_the_results": {"notes": ["Its moments are too faint for the states to be ranked, so the kind of order isn't decided.", "The polarisation is averaged over about 0.1 eV, and is negative since it favours the minority spin.", "The crystal lies 12 meV per atom above another structure of this formula, one from our own calculations in space group P4/nmm.", "The moment lies between the atoms. DFT often gives a metal weak moments that the real one lacks, so this one's may not be real.", "Its states at the Fermi level have no value with spin–orbit coupling, since the ground state and the further runs with it and without it don't all have the same net moment, which may or may not be the coupling's doing."]}}